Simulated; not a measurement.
{"formula": "CsAuTe", "space_group": "Pmma", "property": "band gap", "method": {"name": "HSE06, without phonons or spin–orbit coupling, but for the values that name the coupling", "program": "dft", "known_error": "In our tests on 150 semiconductors to which it gave 1 to 4 eV, HSE06 missed the measured gap by 0.3 eV on average, and was up to about 1 eV too narrow in ionic ones."}, "notes": ["The change that spin–orbit coupling makes to the gap is from HSE06 made self-consistent with it.", "In our tests on 16 gaps under 4 eV, HSE06 with the coupling was 0.2 eV narrower than measured on average, and it can be 1 eV narrower in an ionic crystal."], "caution": "The crystal's structure or ground state is in some doubt; see the notes after the results.", "values": {"band_gap_eV": 1.78, "gap_type": "direct", "valence_top_at": "Γ", "conduction_bottom_at": "Γ", "least_direct_gap_eV": 1.78, "band_gap_with_spin_orbit_eV": 1.65, "least_direct_gap_with_spin_orbit_eV": 1.65}, "structure": {"cell": {"a": 6.051, "b": 5.32, "c": 7.247}, "sites": [["Cs", "2e", 0.25, 0, 0.2882], ["Au", "2b", 0, 0.5, 0], ["Te", "2f", 0.25, 0.5, 0.7054]], "relaxed_in": "r²SCAN+rVV10", "starting_structure": "a measured one from the Crystallography Open Database"}, "ground_state": {"method": "r²SCAN+rVV10", "program": "dft", "energy_above_hull_meV_per_atom": 0, "band_gap_eV": 1.39, "band_gap_with_spin_orbit_eV": 1.26, "magnetic_order": "none"}, "notes_on_the_results": {"notes": ["The remaining notes are on the crystal's structure and ground state.", "Learned potentials relaxed some other structures of this formula and put them higher, and DFT didn't calculate them, so one may still be lower."]}, "run_times": {"this_property": ["HSE06 single point with band energies (6 atoms, 90 k-points, bands at 2 k-points): 21 s on 16 vCPUs (AMD EPYC).", "HSE06 single point (6 atoms, 16 k-points): 7 s on 16 vCPUs (AMD EPYC).", "HSE06+SOC single point (6 atoms, 16 k-points): 30 s on 16 vCPUs (AMD EPYC).", "Together these used 15 vCPU-minutes."]}}